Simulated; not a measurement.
{"formula": "FeTi3Sb2(PO4)6", "space_group": "R3", "property": "Mössbauer parameters", "of": {"nucleus": "121Sb"}, "method": {"name": "r²SCAN", "program": "dft", "known_error": "In our tests its isomer shifts missed 16 measured ones by 0.5 mm/s on average, and its quadrupole couplings missed 83 measured ones of various elements, three of them Sb's, by 10% in the median."}, "notes": ["The parameters are for atoms at rest. Velocities are for the γ ray of 37.13 keV. They are calculated without the U, on the structure and in the magnetic order that r²SCAN+U gave. The coupling is eQVzz, for the ground level's tabulated quadrupole moment Q of −543 mb (Stone, IAEA, INDC(NDS)-0833, 2021). A site's number counts its element's sites in the structure's order.", "The hyperfine field rests on the calculated magnetic order, leaves out its orbital and dipolar parts, and isn't given as a value. At Sb in Pd₂MnSb it was 15% too large (Phys. Rev. C 13, OSTI 7362589).", "The isomer shift is against InSb, from the density at the nucleus by a straight line that is fitted to the measured shifts of 16 sites. In our tests that line put InSb itself at +0.47 mm/s, and not at zero. How well it ranks similar crystals hasn't been tested.", "Spin–orbit coupling is left out, which can move the gradients at and beside Sb. In our tests it moved some heavy elements' by next to nothing, and Bi's in Bi₂Se₃ by over half.", "The gradients are those of the magnetic state, whose order, uneven filling of the orbitals or slight distortion can give a site a gradient or an asymmetry that the structure's symmetry forbids.", "The remaining notes are on the crystal's structure and ground state.", "In our tests on oxides, the gap in r²SCAN with a U missed measured ones by 0.5 eV on average, and was about as often too wide as too narrow.", "r²SCAN+U can choose the wrong magnetic order, or give one to a crystal that really has none."], "caution": "The crystal's structure or ground state is in some doubt; see the notes after the results.", "values": {"sites": {"Sb1": {"isomer_shift_mm_per_s": -7.12, "quadrupole_coupling_mm_per_s": 15.03, "Vzz_1e21_V_per_m2": -34.3, "asymmetry": 0, "Vzz_axis": "along c", "contact_hyperfine_field_T": null}, "Sb2": {"isomer_shift_mm_per_s": -4.66, "quadrupole_coupling_mm_per_s": 16.08, "Vzz_1e21_V_per_m2": -36.7, "asymmetry": 0, "Vzz_axis": "along c", "contact_hyperfine_field_T": null}}, "mean_isomer_shift_mm_per_s": -5.89}, "structure": {"cell": {"a": 8.501, "c": 23.184}, "sites": [["Fe", "3a", 0, 0, 0.0158], ["Ti", "3a", 0, 0, 0.2004], ["Ti", "3a", 0, 0, 0.5046], ["Ti", "3a", 0, 0, 0.7006], ["Sb", "3a", 0, 0, 0.3749], ["Sb", "3a", 0, 0, 0.8855], ["P", "9b", 0.036, 0.3728, 0.7631], ["P", "9b", 0.0452, 0.6686, 0.265], ["O", "9b", 0.084, 0.2477, 0.0462], ["O", "9b", 0.0512, 0.2047, 0.749], ["O", "9b", -0.0067, 0.8128, 0.2577], ["O", "9b", 0.1286, 0.4537, 0.8199], ["O", "9b", 0.1665, 0.706, 0.3174], ["O", "9b", 0.1206, 0.6382, 0.2093], ["O", "9b", 0.1885, 0.7207, 0.6086], ["O", "9b", 0.1433, 0.5117, 0.1032]], "relaxed_in": "r²SCAN+U (U = 2.5 eV on Fe and 1.4 eV on Ti)", "starting_structure": "a calculated one from the Materials Project"}, "ground_state": {"method": "r²SCAN+U", "program": "dft", "energy_above_hull_meV_per_atom": 66, "magnetic_order": "ferromagnetic", "kind_of_order_is_decided_in_this_method": false}, "notes_on_the_results": {"notes": ["At Sb1 the calculation gives a contact hyperfine field of +2.6 T, counted as positive along the crystal's net spin moment.", "At Sb2 the calculation gives a contact hyperfine field of −0.4 T, counted as positive along the crystal's net spin moment.", "By Löwdin's projections, Sb1's valence shell holds 1.82 s and 1.56 p electrons, of which the p orbital along the axis of Vzz holds 0.70 electrons, and the two across it 0.43 each on average; Sb2's valence shell holds 1.75 s and 1.67 p electrons, of which the p orbital along the axis of Vzz holds 0.78 electrons, and the two across it 0.45 each on average. These counts move charge from anions to cations, so they compare only between sites with like neighbours, and to about 0.03 electron. In our tests such counts followed large changes of a gradient, but not always those of about 10%. In a few test crystals an s electron was worth about −19 mm/s of shift, and a p electron +1.", "The remaining notes are on the crystal's structure and ground state.", "The crystal's relaxation moved far from the starting structure.", "The magnetic order is undecided, since the lowest states are too close to rank with confidence.", "The electrons with a U may settle in several states, and this is the lowest that a search found in this cell."]}, "run_times": {"this_property": ["r²SCAN single point, 3 runs (36 atoms, spin-polarised): from 41 s (25 k-points) to 1.9 min (98 k-points) on 16 vCPUs (AMD EPYC), summing to 3.9 min.", "r²SCAN single point with electric field gradients (36 atoms, 98 k-points, spin-polarised): 67 s on 16 vCPUs (AMD EPYC).", "Together these used 80 vCPU-minutes."]}}